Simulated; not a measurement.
{"formula": "Ta3NbMn8", "space_group": "P3m1", "property": "magnetic moments under pressure", "method": {"name": "r²SCAN, from cells of slightly less and more volume with the shape and atoms relaxed, at 0 K", "program": "dft", "known_error": "In our tests of r²SCAN on three strongly magnetic metals, the net moment's fall with pressure was within 12% of the measured one in two of them, but three times too small in YFe₂, and in 29 crystals whose d ln m/d ln V was 1 or more, another meta-GGA found no magnetic order in half, and typically differed by a factor of two in the rest."}, "notes": ["r²SCAN can give V, Cr or Mn moments that are too large, or that the real metal lacks, and may then make it far too soft. In one test, on ten metals in which a third or more of the atoms were of those elements and had at least 1 μB, three bulk moduli were 24 to 43% below the measured ones, and the rest within 18%.", "The values leave out spin–orbit coupling.", "The remaining notes are on the crystal's structure and ground state.", "A non-collinear magnetic order, of which none was calculated, may be lower.", "r²SCAN can give a metal moments that are too large, or that the real one lacks, and can choose the wrong order."], "caution": "The crystal's structure or ground state is in some doubt; see the notes after the results.", "structure": {"cell": {"a": 4.986, "c": 8.002}, "sites": [["Ta", "1a", 0, 0, 0], ["Ta", "1a", 0, 0, 0.3627], ["Ta", "1b", "1/3", "2/3", 0.4992], ["Nb", "1b", "1/3", "2/3", 0.8628], ["Mn", "1c", "2/3", "1/3", 0.4315], ["Mn", "1c", "2/3", "1/3", 0.9316], ["Mn", "3d", 0.495, 0.505, 0.182], ["Mn", "3d", 0.8384, 0.1616, 0.6805]], "relaxed_in": "r²SCAN", "starting_structure": "a guess, made by putting other elements into another crystal's structure, and relaxing or resizing it with learned potentials"}, "values": {"log_moment_slope_with_log_volume": 1.96, "hydrostatic_bulk_modulus_GPa": 117}, "ground_state": {"method": "r²SCAN", "program": "dft", "energy_above_hull_meV_per_atom": 0, "magnetic_order": "antiferromagnetic"}, "notes_on_the_results": {"notes": ["With 2% less and more volume (steps of 0.02 in ln V), and the shape and atoms relaxed, in the same magnetic order, the pressure changes by +2.38 and −2.29 GPa, which is a bulk modulus of 117 GPa. Each 1% of volume changes a by 0.36% and c by 0.28%.", "The integral of the spin density's size, which is 2.08 μB per atom, changes by −4.14% when squeezed and by +3.71% when stretched, so d ln m/d ln V is 1.96.", "The remaining notes are on the crystal's structure and ground state.", "In its magnetic order, a distortion strains the crystal by up to 1.2% and shifts atoms by up to 0.09 Å, which is averaged out in the structure that is given."]}, "run_times": {"this_property": ["r²SCAN relaxation in a fixed cell, 7 runs (24 atoms, 240 k-points, spin-polarised): from 3.1 min (4 steps) to 9.2 min (5 steps) on 16 vCPUs, summing to 36 min."]}}